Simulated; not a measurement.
{"formula": "Ag2AlGeS4", "space_group": "I-4", "property": "relaxed structure and formation energy", "method": {"name": "r²SCAN", "program": "dft", "known_error": "On compounds other than oxides and halides in our tests, it missed measured formation enthalpies by 0.06 eV per atom and volumes by 1.6% on average. Its competing phases and elements may have used any of our builds. Put on one zero, their energies agreed within 0.13 meV per atom in nine of ten, but about one magnetic run in fifty ended in another state."}, "notes": ["A learned potential took the relaxation's first steps, and DFT finished it. No distortion of lower symmetry was looked for, except any that an order of spins or orbitals brings, so the crystal may be unstable against one.", "The hull is built from a list of measured and predicted phases of these elements, in the same method. Most of those were relaxed by a learned potential and then loosely by DFT, which in a few left the potential's cell as it was.", "In our tests the cohesive energies of 22 transition metals missed by 0.4 eV per atom on average, and a compound carries its elements' errors in proportion.", "A label such as Ag1 counts that element's sites, in the structure's order.", "The formation energy is relative to fcc Ag, fcc Al, diamond Ge and orthorhombic S₈.", "Our list of phases has no other structure of this formula, so none was compared.", "Its gap is called direct or indirect in the zone of the magnetic cell, which is twice as large as the crystal's primitive cell and folds its bands.", "r²SCAN can choose the wrong magnetic order, or give one to a crystal that really has none."], "caution": "Some of these results are doubtful; see the notes after them.", "values": {"formation_energy_eV_per_atom": -0.493, "energy_above_hull_meV_per_atom": 114, "cohesive_energy_eV_per_atom": 3.62, "band_gap_eV": 0.19, "gap_is_direct": false, "least_direct_gap_eV": 0.44, "density_g_per_cm3": 4.11, "volume_Å3_per_atom": 22.39, "magnetic_order": "antiferromagnetic", "kind_of_order_is_decided_in_this_method": true, "net_moment_μB_per_formula_unit": 0.0, "dimensions_of_bonding": 3, "is_polar": false, "nearest_neighbours_Å": {"Al–S": 2.26, "Ge–S": 2.42, "Ag–S": 2.55}, "neighbours": {"Ag1": "4 S at 2.56 Å [AgS₄ tetrahedron, angles 105 to 120°]", "Ag2": "4 S at 2.55 Å [AgS₄ tetrahedron]", "Al": "4 S at 2.26 Å [AlS₄ tetrahedron]", "Ge": "4 S at 2.42 Å [GeS₄ tetrahedron]", "S": "1 Al at 2.26 Å, 1 Ge at 2.42 Å and 2 Ag at 2.55 and 2.56 Å"}, "shortest_distances_of_other_pairs_Å": {"Ag–Ag": 3.94, "Ag–Al": 3.94, "Ag–Ge": 3.94, "Al–Ge": 3.94}, "lowest_mixture_of_other_formulas": [{"formula": "AgAlS2", "space_group": "I-42d", "share_of_atoms": 0.5, "formation_energy_eV_per_atom": -0.913, "structure_is_from": "the Materials Project"}, {"formula": "GeS2", "space_group": "P2_1/c", "share_of_atoms": 0.375, "formation_energy_eV_per_atom": -0.402, "structure_is_from": "the Materials Project"}, {"formula": "Ag", "share_of_atoms": 0.125}], "energy_above_that_mixture_meV_per_atom": 114}, "structure": {"cell": {"a": 5.771, "c": 10.757}, "sites": [["Ag", "2a", 0, 0, 0], ["Ag", "2c", 0, 0.5, 0.25], ["Al", "2b", 0, 0, 0.5], ["Ge", "2d", 0, 0.5, 0.75], ["S", "8g", 0.2187, 0.2376, 0.6195]], "relaxed_in": "r²SCAN", "before_relaxation": {"source": "a calculated one from the Alexandria database", "space_group": "I-4", "cell": {"a": 5.803, "c": 10.895}, "sites": [["Ag", "2a", 0, 0, 0], ["Ag", "2c", 0, 0.5, 0.25], ["Al", "2b", 0, 0, 0.5], ["Ge", "2d", 0, 0.5, 0.75], ["S", "8g", 0.2201, 0.2366, 0.6197]]}}, "notes_on_the_results": {"notes": ["Through its 4 S, each Ag shares corners with 4 Ag (Ag–S–Ag 101°), 4 Al and 4 Ge. Through its 4 S, Al shares corners with 8 Ag and 4 Ge. Through its 4 S, Ge shares corners with 8 Ag and 4 Al.", "In r²SCAN, a gap as narrow as this crystal's is often half the real one, or less."]}, "run_times": {"relaxation_and_ground_state": ["The learned potential PET-MAD, first guess at the structure, which DFT may not use (8 atoms): 12 s on 4 vCPUs (AMD EPYC).", "r²SCAN single point, 4 runs (8 atoms): from 8 s (4×4×4 k-mesh, spin-polarised) to 13 s (200 k-points, spin-polarised, light settings) on 4 vCPUs, summing to 41 s.", "r²SCAN single point, 6 runs (spin-polarised): from 12 s (16 atoms, 100 k-points, light settings) to 44 s (16 atoms, 288 k-points) on 16 vCPUs (AMD EPYC), summing to 2.3 min.", "r²SCAN relaxation (8 atoms, 200 k-points, spin-polarised, 4 steps): 13 s on 16 vCPUs (AMD EPYC).", "r²SCAN single point with band energies, 3 runs (16 atoms, 288 k-points, spin-polarised): from 58 s (bands at 60 k-points) to 93 s (bands at 228 k-points) on 16 vCPUs (AMD EPYC), summing to 3.5 min.", "Together these used 1.7 vCPU-hours."]}}